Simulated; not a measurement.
{"formula": "Cu4AuAl", "space_group": "C2/m", "property": "orbital make-up of the electronic states", "method": {"name": "r²SCAN, with Löwdin's projections of the states", "program": "our DFT code", "known_error": "In our tests on 61 crystals, our DFT code and VASP agreed within 0.05 eV on a centre and 1 point on a share nine times in ten, but another choice of orbitals often changes a share by 10 to 60% of itself, and typically moves a centre by 0.1 eV, or by 0.3 for an early metal's d and 0.7 for a metal's p."}, "notes": ["Our DFT code projects the states on free atoms' orbitals, made orthogonal by Löwdin's method, and our own script averages over energy, so counts and shares are approximate.", "A shell's centre is the mean energy of the middle 80% of its filled states, over all its element's atoms, and its marks are the means around their 10% and 90% points. Its count includes its share of the bonds, so a formally empty shell has one too.", "Energies are from the Fermi level, and states are counted down to −12 eV, or −17 for Al 3p. A shell may have gaps between its marks, so its centre is a mean and needn't be a level. Weight in a distant band can pull a mark far out, and the centre too.", "Densities of states are of both spins, and are converged to about 5%, except beside narrow peaks and in dips. Those at the Fermi level are averaged over about 0.1 eV, so beside a steep edge they take in its tail.", "These states are calculated without spin–orbit coupling, which would split Au 5d."], "caution": "Some of these results are doubtful; see the notes after them.", "values": {"filled_shells": {"Cu 3d": {"electrons_per_atom": 9.8, "centre_eV": -3.13, "lower_mark_eV": -4.6, "upper_mark_eV": -2.1}, "Au 5d": {"electrons_per_atom": 9.7, "centre_eV": -5.55, "lower_mark_eV": -6.7, "upper_mark_eV": -2.7}, "Al 3p": {"electrons_per_atom": 2.8, "centre_eV": -4.14, "lower_mark_eV": -7.5, "upper_mark_eV": -0.6}}, "states_at_the_fermi_level_per_eV_per_atom": 0.3, "mean_states_per_eV_per_atom_in_ranges_from_the_fermi_level": {"−1.5 to 0 eV": 0.35, "−0.3 to 0 eV": 0.31, "0 to 0.3 eV": 0.29, "0 to 1.5 eV": 0.25}, "shares_at_the_fermi_level_percent": {"Al 3p": 26, "Cu 3d": 22, "Au 5d": 5, "the rest": 47}, "states_at_the_fermi_level_per_eV_per_atom_of_its_element": {"Cu 3d": 0.1, "Au 5d": 0.082, "Al 3p": 0.46}}, "structure": {"cell": {"a": 4.595, "b": 7.928, "c": 4.555, "beta": 110.13}, "sites": [["Cu", "4g", 0, 0.3336, 0], ["Cu", "4h", 0, 0.1752, 0.5], ["Au", "2a", 0, 0, 0], ["Al", "2d", 0, 0.5, 0.5]], "relaxed_in": "r²SCAN", "starting_structure": "a calculated one from the Alexandria database"}, "ground_state": {"method": "r²SCAN", "program": "our DFT code", "energy_above_hull_meV_per_atom": 24, "magnetic_order": "none"}, "notes_on_the_results": {"notes": ["Within 1.5 eV of the Fermi level the density of states, per eV and atom and averaged over about 0.1 eV, is highest (0.50) at the lower end of that range. Within 1.5 eV of the Fermi level it is lowest (0.21) at the upper end of that range.", "The rest of the states lies in shells that aren't named, such as most elements' outer s, or in no orbital, as between the atoms. At the Fermi level it is so large that the named shells are a poor description. Most metals' empty p shells aren't projected on, so their neighbours' counts and shares take in part of that weight.", "The remaining notes are on the crystal's structure and ground state.", "Another structure of this formula, one from Alexandria in space group C2/m too but with its atoms arranged differently, lies 7 meV per atom below the crystal."]}, "run_times": {"this_property": ["Our DFT code, r²SCAN single point with density of states (6 atoms, 648 k-points, 4,335-point k-mesh for the density of states): 32 s on 16 vCPUs (Intel Xeon)."]}}